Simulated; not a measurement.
{"property": "capture of carriers at a defect's level", "host": "wurtzite GaN", "formula": "GaN", "space_group": "P6_3mc", "defect": "an interstitial W", "symbol": "W_i", "level": "(+1/0)", "series": ["Capture at the levels of W_i in wurtzite GaN", "Capture at the (+1/0) level of W_i in wurtzite GaN, alone and with a neighbouring defect", "Capture at the (+1/0) level of interstitials in wurtzite GaN", "Capture at the (+1/0) level of interstitial W, in several hosts"], "method": "Every value is calculated by DFT, and not measured, in our plane-wave PAW DFT code. Each is under its method's name: the screened hybrid HSE06; DD-r²SCAN, which is r²SCAN with a share of 1/ε∞ = 0.184 of unscreened exact exchange; the middle-range hybrid HISS; or plain r²SCAN, whose gap is too narrow. The cell has 156 sites, on r²SCAN's lattice, with one mean-value k-point and smooth cutoffs centred on 480 eV (HSE06 and HISS) and 510 eV (DD-r²SCAN and r²SCAN). Each charge's start came from a search of many sites, shapes and spins in r²SCAN and HSE06. HSE06 relaxed those starts. To find two states that a downhill path joins, one charge's structure is then given the other charge and relaxed. Each method relaxed both states at those spins, and followed each along the line through the minima, with closed shells kept unpolarised. Lower electronic states were searched for at both minima's structures, and not at the other points. The points take a looser SCF tolerance than the default, which moved a test's energy by under 0.2 meV. Where the carrier leaves its orbital on the defect, the difference of the two curves is extended as a straight line. Levels have Kumagai and Oba's correction (Phys. Rev. B 89, 195205), and count from that method's own band edges. The ions beyond the cell are added, as a second vibration that a point charge displaces, to the relaxation energies, Huang–Rhys factors, light, barriers and cross-sections. Cross-sections follow Alkauskas, Yan and Van de Walle (Phys. Rev. B 90, 075202), on each method's anharmonic curves. All take HSE06's electron–phonon coupling with the bands within 26 meV of the edge, uncorrected for the cell's charge, and a point charge's Sommerfeld factor at HSE06's harmonic mean mass. That analysis is by our own code. There is no spin–orbit coupling, dispersion term, vibrational entropy or narrowing of the gap by vibrations.", "lab_check": {"result": "This kind missed most of the marks that were set before it was compared with measurements. Only its levels passed. The figures are HSE06's, mostly for Si, Ge and GaN, and no gate oxide or silicon nitride was checked.", "levels": "Passed in HSE06 and DD-r²SCAN, and missed in the other two. 55 of 57 were found, and missed by 0.13 eV on average (10% of the gap), and by up to 0.67. DD-r²SCAN's missed by 0.13, HISS's by 0.18 and r²SCAN's by 0.28. Differences within a host missed by 0.14 eV, which is 90% of their mean size, though those over 0.2 eV had the right sign in 93% of pairs. The only three in oxides (Ga₂O₃ and ZnO) were all about 0.4 eV too shallow (34 to 71% of their depth). HSE06's gaps of GaN and AlN are 8% too narrow, and the other hybrids' 5 to 16% too wide. Oxides' gaps may be further off.", "relaxation_energies": "Missed. 20 were too large by 0.17 eV on average (53% of the measured mean), as an offset and not a factor, and the other hybrids' were larger still. In GaN about 0.07 eV of that comes from how the measured ones are defined. Changes within a host were good to 28%, and those over 0.1 eV had the right sign in 96% of pairs. Ten phonon energies were 37% too low, largely as they leave out the ions beyond the cell.", "light": "Missed. All 16 energies were too low, by 0.45 eV on average (17%; DD-r²SCAN's missed by 12% and HISS's by 11%) and by up to 1.3 in ZnO, though changes over 0.2 eV within a host all had the right sign. Ten widths in GaN were within 11% on average, but their order was unreliable.", "cross_sections": "Missed badly. 30 of 44 got a value. The 16 that release under three times their relaxation energy were off by a median factor of 10, and by up to 10⁵. The other 14 were off by a median factor of about 6,000, and by up to 10¹⁰ or more, nearly all too low, as were all 7 at attractive centres.", "barriers": "Missed. The cross-sections' own had a value for only 11, which missed by 0.02 eV on average, or as much as their size. Of the 16 classical barriers on the curves, 8 were under 0.1 eV, and the rest were 0.12 to 2.3 eV. So a high barrier or a small cross-section here doesn't show that the real capture is slow."}, "known_error": "A random sample, of 69 levels of 25 defects, was repeated in HSE06 in a cell about twice as large, at one k-point. In gaps over 2 eV the levels moved by 0.3% of the gap on average, the relaxation energies by 1.5% of their mean and the barriers by 5% of theirs. In narrower gaps those were 1.3%, 7% and 27%, the last mostly in a few cases. Cross-sections typically moved under twofold, but at worst by over 10⁵ (in Ge). By the later, fuller set of those repeats, about one in nine distances between the minima, and one in seven Huang–Rhys factors, moved by 10% or more. Searching 26 crossings in all coordinates changed their barriers by about 20% of their mean, and lowered 5 by over 0.1 eV. In a small cell, VASP's HSE06 repeated 172 sums of the two relaxation energies to 0.3% of their mean in the wider gaps, and to 0.5% in the narrower. In one more it ended in another electronic state, and was 55% higher. A barrier that rests on an extended curve is rough. Searching 47 defects again, with three times the random moves, found a state that was over 0.1 eV lower at 5 of their 154 stable charges (3%), all in oxides.", "definitions": "Q is the mass-weighted distance along the straight line from the higher charge's minimum (x = 0) to the lower's (x = 1). A charge's relaxation energy is its energy at the other's structure above its own minimum. Its phonon energy is from the cell's curvature along Q about that minimum, and its Huang–Rhys factor counts the phonons in its relaxation. A barrier on the curves is the least classical energy at which the two states meet, with the carrier at its band's edge. Tunnelling or a crossing off the line can make a real activation energy far lower, and a repulsive centre's field adds to it. Marcus's is (released − λ)²/4λ, for the mean relaxation energy λ, where the two are within twofold. A capture is inverted if it releases more than the final charge's relaxation energy. Light's energies are vertical ones, between the level and that band's edge. They're given where they lie in the gap and both charges keep the carrier on the defect, and don't show that it glows. A width is at half height, for a Gaussian. It takes one vibration along the line for all those in the cell, and so is narrower than they would give wherever soft and stiff ones both take part. A cross-section is for direct capture by many phonons alone, into one final structure, and is the coefficient over √(3kT/m), with the density-of-states mass. It leaves out capture through excited or hydrogen-like states, other vibrations, Auger capture and light, so a real one can be far larger. The carrier is taken to be in its band, though many oxides trap holes by themselves. A host's atom between the sites, with an empty site beside it, has sometimes just swung aside by about 1 Å, with its bonds whole. A small v is a vacancy.", "notes_with_values_in_HSE06_unless_they_name_another_method": ["Some of these results are doubtful; see the notes after them."], "band_gap_eV": {"HSE06": 3.21, "DD-r²SCAN": 3.69, "HISS": 4.06, "r²SCAN": 2.36}, "level_above_valence_band_eV": {"HSE06": 2.76, "DD-r²SCAN": 3.04, "HISS": 3.2, "r²SCAN": 2.24}, "distance_between_the_minima_u½Å": {"HSE06": 2.34, "DD-r²SCAN": 2.32, "HISS": 2.09, "r²SCAN": 2.47}, "longest_move_of_an_atom_Å": {"HSE06": 0.1, "DD-r²SCAN": 0.1, "HISS": 0.09, "r²SCAN": 0.11}, "part_of_each_relaxation_energy_from_ions_beyond_the_cell_eV": 0.14, "states": [{"charge": 1, "net_spin_μB": 1, "structure_in_HSE06": "One W lies between the sites, with 3 N at 1.81 to 2.17 Å and 4 Ga at 2.34 to 2.71 Å. Of the host's other atoms, these have drawn apart: Ga–N from 1.95 to 2.63 Å and Ga–N from 1.95 to 2.66 Å.", "relaxation_energy_eV": {"HSE06": 0.53, "DD-r²SCAN": 0.54, "HISS": 0.54, "r²SCAN": 0.52}, "phonon_energy_meV": {"HSE06": 25, "DD-r²SCAN": 25, "HISS": 28, "r²SCAN": 23}, "Huang_Rhys_factor": {"HSE06": 17.0, "DD-r²SCAN": 17.0, "HISS": 16.0, "r²SCAN": 18.0}}, {"charge": 0, "net_spin_μB": 0, "structure_in_HSE06": "One W lies between the sites, with 3 N at 1.80 to 2.25 Å and 3 Ga at 2.30 to 2.54 Å. Of the host's other atoms, these have drawn apart: Ga–N from 1.95 to 2.62 Å and Ga–N from 1.95 to 2.66 Å.", "relaxation_energy_eV": {"HSE06": 0.54, "DD-r²SCAN": 0.55, "HISS": 0.56, "r²SCAN": 0.53}, "phonon_energy_meV": {"HSE06": 25, "DD-r²SCAN": 25, "HISS": 28, "r²SCAN": 23}, "Huang_Rhys_factor": {"HSE06": 18.0, "DD-r²SCAN": 18.0, "HISS": 16.0, "r²SCAN": 18.0}}], "electron_capture": {"reaction": "W_i(+1) + e⁻ → W_i(0)", "centre": "attractive", "energy_released_eV": {"HSE06": 0.45, "DD-r²SCAN": 0.65, "HISS": 0.86, "r²SCAN": 0.12}, "barrier_on_the_curves_eV": {"HSE06": 0.0, "DD-r²SCAN": 0.0, "HISS": 0.04, "r²SCAN": 0.08}, "Marcus's_barrier_eV": {"HSE06": 0.0, "DD-r²SCAN": 0.01, "HISS": 0.04, "r²SCAN": 0.08}, "emitted_light_eV": {"DD-r²SCAN": 0.1, "HISS": 0.3}, "absorbed_light_that_frees_the_carrier_eV": {"HSE06": 0.98, "DD-r²SCAN": 1.19, "HISS": 1.39, "r²SCAN": 0.64}, "doubts_on_the_cross_section": "An attractive centre often captures much faster through its hydrogen-like states.", "direct_multiphonon_cross_section_at_300_K_cm²": {"HSE06": 1.1e-15, "DD-r²SCAN": 1.3e-15, "HISS": 4.5e-16, "r²SCAN": 4.9e-17}, "its_range_among_the_hybrids_in_decades": 0.5, "in_HSE06": {"coupling_eV_per_u½Å": 0.0049, "coupling_taken_at": "W_i(0)", "Sommerfeld_factor_at_300_K": 7.4, "coefficient_at_300_K_cm³_per_s": 2.9e-08, "cross_section_cm²": {"150 K": 2.6e-15, "450 K": 6.4e-16}, "its_activation_energy_near_300_K_eV": -0.03}}, "hole_capture": {"reaction": "W_i(0) + h⁺ → W_i(+1)", "centre": "neutral", "energy_released_eV": {"HSE06": 2.76, "DD-r²SCAN": 3.04, "HISS": 3.2, "r²SCAN": 2.24}, "barrier_rests_on_an_extended_curve_in": "HSE06, DD-r²SCAN, HISS and r²SCAN", "barrier_on_the_curves_eV": {"HSE06": "over 2.5", "DD-r²SCAN": "over 2.5", "HISS": "over 2.5"}, "Marcus's_barrier_eV": {"HSE06": 2.31, "DD-r²SCAN": "over 2.5", "HISS": "over 2.5", "r²SCAN": 1.42}, "emitted_light_eV": {"HSE06": 2.23, "DD-r²SCAN": 2.5, "HISS": 2.67, "r²SCAN": 1.73}, "its_width_at_0_K_eV": {"HSE06": 0.35, "DD-r²SCAN": 0.35, "HISS": 0.36, "r²SCAN": 0.34}, "absorbed_light_that_frees_the_carrier_eV": {"DD-r²SCAN": 3.59, "HISS": 3.76}, "doubts_on_the_cross_section": "In HSE06 the capture releases over three times its relaxation energy, where one vibration gives far too little, and other routes usually take over.", "direct_multiphonon_cross_section_at_300_K_cm²": {"HSE06": "under 1e-24", "DD-r²SCAN": "under 1e-24", "HISS": "under 1e-24", "r²SCAN": "under 1e-24"}, "in_HSE06": {"coupling_eV_per_u½Å": 0.0024, "coupling_taken_at": "W_i(+1)", "Sommerfeld_factor_at_300_K": 1.0}}, "agreement_between_methods": {"the_level_lies": {"in the gap's upper half": "HSE06, DD-r²SCAN, HISS and r²SCAN"}, "the_lower_barrier_on_the_curves_is": {"the electron's": "HSE06, DD-r²SCAN, HISS and r²SCAN"}, "the_electron's_capture_is": {"not inverted": "HSE06 and r²SCAN", "inverted": "DD-r²SCAN and HISS"}, "the_hole's_capture_is": {"inverted": "HSE06, DD-r²SCAN, HISS and r²SCAN"}, "range_of_λ_among_the_hybrids_as_percent_of_its_mean": 2}, "atoms_in_HSE06": {"orbital_that_takes_the_carrier": "By Löwdin's projections at x = 0.5 and one k-point, which can make like atoms differ, it has 63% on W1 (mostly d), and 2% on the half of the atoms that is furthest from the defect.", "bonds_and_near_distances_that_change_most_Å_from_+1_to_0": ["N2–Ga1 2.398 → 2.488", "N3–W1 2.166 → 2.247", "N2–W1 2.150 → 2.224", "Ga2–N3 2.363 → 2.433", "Ga4–N2 1.978 → 1.933", "Ga4–N3 1.979 → 1.938"], "columns": "atom | place at x = 0, in Å from the defect's middle | move to x = 1, in Å | moments at x = 0 and 1, in μB | Bader charges likewise", "nearest_atoms": ["W1 | 0.00 0.00 0.00 | -0.04 -0.02 0.09 | 0.61 0.00 | 1.02 0.78", "N1 | -1.56 -0.90 -0.13 | -0.03 -0.01 0.04 | 0.00 0.00 | -1.49 -1.50", "N2 | 0.57 2.06 0.20 | 0.08 0.03 0.00 | 0.06 0.00 | -1.67 -1.69", "N3 | 2.08 -0.56 0.21 | 0.06 0.04 0.01 | 0.06 0.00 | -1.67 -1.69", "Ga1 | -1.44 1.33 1.27 | -0.06 0.03 -0.04 | 0.04 0.00 | 1.27 1.18", "Ga2 | 0.46 -1.92 1.26 | 0.00 -0.06 -0.05 | 0.04 0.00 | 1.27 1.18", "Ga3 | -1.30 -0.76 -2.09 | 0.05 0.03 0.06 | 0.02 0.00 | 1.64 1.62", "Ga4 | 2.18 1.24 1.01 | 0.02 0.01 -0.01 | 0.03 0.00 | 1.65 1.66", "N4 | -2.87 2.12 0.30 | -0.07 0.05 -0.01 | 0.02 0.00 | -1.66 -1.67"]}, "curves_in_HSE06": {"columns": "x | Q in u½Å | the cell's energy in eV above its own minimum, of W_i(+1) | of W_i(0). Brackets mark a point that the curve leaves out, as one charge's electrons are changing their state there or before it, and a dash one that wasn't obtained.", "points": ["-2.57 | -6.01 | 2.592 | –", "-1.87 | -4.38 | 1.394 | (2.670)", "-1.22 | -2.86 | 0.599 | (1.830)", "-0.59 | -1.39 | 0.142 | 1.002", "0.00 | 0.00 | 0.000 | 0.400", "0.25 | 0.59 | 0.025 | 0.226", "0.50 | 1.17 | 0.098 | 0.101", "0.75 | 1.76 | 0.219 | 0.025", "1.00 | 2.34 | 0.385 | 0.000", "1.59 | 3.72 | 0.945 | 0.139", "2.22 | 5.21 | 1.790 | 0.596", "2.88 | 6.75 | (2.926) | 1.393", "3.59 | 8.41 | (4.432) | 2.591"]}, "host_crystal": {"primitive_cell_Å": ["3.1839 0.0000 0.0000", "-1.5920 2.7574 0.0000", "0.0000 0.0000 5.1846"], "supercell_matrix": [[3, -1, 1], [-2, -3, 2], [1, -2, -2]], "nearest_image_Å": 12.6, "means_over_directions_in_r²SCAN": {"optical_permittivity": 5.43, "static_permittivity": 9.95, "mean_longitudinal_optical_phonon_meV": 91}, "masses_of_one_band_and_valley_in_HSE06": {"electron": {"density_of_states": 0.2, "harmonic_mean": 0.2}, "hole": {"density_of_states": 1.4, "harmonic_mean": 0.51}}}, "notes_on_the_results": {"notes_with_values_in_HSE06_unless_they_name_another_method": ["The search for starts, in HSE06 or r²SCAN, met a state a little under its own lowest W_i(0), at this charge or another, in which the host had rearranged further or another defect had formed. That state wasn't taken as a start."]}, "run_times": ["HSE06 relaxation and search for lower electronic states in our DFT code, 3 runs (157 atoms): 22 to 26 s each on one H100.", "HSE06 in our DFT code: both charges' relaxations, the points of both curves, and the searches for lower electronic states (157 atoms): 220 s on one H100.", "HSE06 relaxation of the perfect supercell, and band edges in the primitive cell, in our DFT code (156 atoms): 19 s on one H200.", "HSE06 electron–phonon couplings with the band edges in our DFT code (157 atoms): 129 s on one H100.", "DD-r²SCAN in our DFT code: both charges' relaxations, the points of both curves, and the searches for lower electronic states (157 atoms): 322 s on one H100.", "DD-r²SCAN relaxation of the perfect supercell, and band edges in the primitive cell, in our DFT code (156 atoms): 17 s on one H200.", "HISS in our DFT code: both charges' relaxations, the points of both curves, and the searches for lower electronic states (157 atoms): 325 s on one H100.", "HISS relaxation of the perfect supercell, and band edges in the primitive cell, in our DFT code (156 atoms): 28 s on one H200.", "r²SCAN in our DFT code: both charges' relaxations, the points of both curves, and the searches for lower electronic states (157 atoms): 566 s on 32 vCPUs (AMD EPYC).", "r²SCAN relaxation of the perfect supercell, and band edges in the primitive cell, in our DFT code (156 atoms): 12 s on one H200."]}